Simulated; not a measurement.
{"formula": "ZnTaO3F", "space_group": "P-1", "property": "point defect", "of": {"defect": "Co on Zn's site"}, "method": {"name": "r²SCAN supercell at one k-point, searched from several starting structures in PBEsol, corrected for its size, and set against HSE06's band edges", "program": "VASP 6.6.1, with our DFT code for the band edges and the permittivity, and pydefect 0.10.1 for the correction", "known_error": "Twenty-nine levels of Ti to Cu, nearly all in tetrahedral semiconductors, were 0.2 eV from measured ones on average, but both in gaps of over 3.5 eV were 0.8 too high; formation energies were 0.5 eV off for Schottky and Frenkel pairs, nearly all in halides, and a like calculation of neutral oxygen vacancies was 0.8 eV off."}, "notes": ["Charges from +3 to −3 were calculated, in a supercell of 72 atoms whose images lie 9.9 Å apart. There, at one mean-value k-point, away from Γ, VASP relaxed 42 defect structures with PBEsol, and then, with r²SCAN, the best at each charge that the defect held. A relaxation stops, often at its first step in the second functional, once it is predicted to gain under 4 meV more in the first or 8 meV in the second, and that gain is counted. One that runs out of steps may have up to 50 meV left. The size correction (after Kumagai and Oba) uses a static permittivity of 8.0 to 17.6 by axis.", "The remaining notes are on the crystal's structure and ground state.", "In a wide-gap oxide of Ti, V, Nb, Ta, Mo or W, the gap in r²SCAN is typically 0 to 15% below the measured edge of absorption, by our tests."], "caution": "Some of these results are doubtful; see the notes after them.", "structure": {"cell": {"a": 3.788, "b": 6.655, "c": 6.503, "alpha": 69.05, "beta": 88.51, "gamma": 87.3}, "sites": [["Zn", "2i", 0.1253, 0.3488, 0.2076], ["Ta", "2i", 0.2494, 0.1603, 0.7856], ["O", "2i", 0.212, 0.384, 0.9021], ["O", "2i", 0.2431, 0.3097, 0.4955], ["O", "2i", 0.2504, 0.9191, 0.1417], ["F", "2i", 0.2679, 0.8665, 0.739]], "relaxed_in": "r²SCAN", "starting_structure": "a calculated one from the Open Quantum Materials Database"}, "values": {"host_band_gap_eV": 5.98, "stable_charges": [3, 2, 1, 0, -1, -2], "further_charges_may_be_stable": true, "transition_levels": [{"charges": "+3/+2", "above_valence_band_eV": 0.59, "below_conduction_band_eV": 5.38}, {"charges": "+2/+1", "above_valence_band_eV": 0.75, "below_conduction_band_eV": 5.22}, {"charges": "+1/0", "above_valence_band_eV": 2.24, "below_conduction_band_eV": 3.74}, {"charges": "0/-1", "above_valence_band_eV": 4.81, "below_conduction_band_eV": 1.17}, {"charges": "-1/-2", "above_valence_band_eV": 5.6, "below_conduction_band_eV": 0.37}], "formation_energy_with_fermi_level_at_valence_band_top_eV": {"+3": -3.34, "+2": -2.74, "+1": -1.99, "0": 0.25, "-1": 5.06, "-2": 10.66, "-3": 16.92}, "formation_energy_with_fermi_level_in_mid_gap_eV": 0.25, "growth_for_these_energies": {"favours_the_defect": "most", "chemical_potentials_from_elements_at_0_K_eV": {"Co": 0.0, "Zn": -0.89}, "in_equilibrium_with": ["the phases into which the crystal would decompose, in its place", "solid ZnTa₂O₆ from the Materials Project", "solid CoTa₂O₆ from the Materials Project"]}, "unpaired_electrons": {"+3": 4, "+2": 3, "+1": 4, "0": 3, "-1": 2, "-2": 1}, "capture_of_a_carrier": {"charge_before": 1, "captures": "electron", "zero_phonon_line_eV": 3.74, "relaxation_energy_eV": 0.92, "mean_phonon_energy_meV": 85, "huang_rhys_factor": null, "classical_barrier_to_nonradiative_capture_eV": 2.14, "emission_peak_if_radiative_eV": 2.81, "emission_width_at_300_K_eV": 0.69}}, "ground_state": {"method": "r²SCAN", "program": "our DFT code", "energy_above_hull_meV_per_atom": 33, "magnetic_order": "none"}, "notes_on_the_results": {"notes": ["Aligned by the mean electrostatic potential, HSE06's valence-band top lies 0.87 eV below r²SCAN's, and its conduction-band bottom 0.38 eV above r²SCAN's, whose gap is 4.72 eV with the supercell's settings. These values leave out spin–orbit coupling, which narrows the ground state's gap by 0.02 eV. Unless it is said below, a deep level stays put while those edges move, so its depth changes by that edge's shift.", "At a charge of +1, with four unpaired electrons and 80% of the atoms' spin on one Co, it has 3 O at 1.78 to 2.01 Å and 1 F at 1.96 Å, where Zn had 3 O at 1.86 to 2.06 Å and 1 F at 2.05 Å. At a charge of 0, with three unpaired electrons and 92% of the atoms' spin on one Co, it has 3 O at 1.87 to 2.12 Å and 2 F at 2.23 Å, where Zn had 3 O at 1.86 to 2.06 Å and 1 F at 2.05 Å, and lies 0.3 Å off the site. At a charge of +2, with three unpaired electrons and 75% of the atoms' spin on one Co, it has 3 O at 1.73 to 1.96 Å and 2 F at 2.02 to 2.04 Å, where Zn had 3 O at 1.86 to 2.06 Å and 1 F at 2.05 Å, and lies 0.3 Å off the site. At a charge of +3, with four unpaired electrons and 61% of the atoms' spin on one Co, it has 4 O at 1.73 to 1.93 Å and 1 F at 1.95 Å, where Zn had 3 O at 1.86 to 2.06 Å and 1 F at 2.05 Å (of which 1 F is now 2.93 Å away), and lies 0.7 Å off the site, and one Zn atom has moved 1.1 Å away from the defect's site. At a charge of −1, with two unpaired electrons and 91% of the atoms' spin on one Co, it has 4 O at 1.88 to 2.18 Å, where Zn had 3 O at 1.86 to 2.06 Å and 1 F at 2.05 Å (of which 1 F is now 2.98 Å away), and lies 0.7 Å off the site.", "At a charge of −3 it or the atoms near it can rearrange, but the best such structure that was found misses being stable by 0.28 eV where it comes nearest: it has 2 O at 1.80 to 1.87 Å, where Zn had 3 O at 1.86 to 2.06 Å and 1 F at 2.05 Å (of which 1 O is now 3.11 Å away and 1 F is now 2.37 Å away), and lies 1.2 Å off the site, and one O atom has moved 0.8 Å away from the defect's site.", "These energies put the crystal 33 meV per atom above its competing phases of other formulas, so it is taken as level with them, which narrows the chemical potentials' range or fixes them.", "At a charge of +1 the defect can capture an electron from the conduction-band bottom, which frees 3.74 eV. The atoms then move, by 3.7 amu^½ Å in mass-weighted distance, and give 0.92 eV to phonons, so the emission peaks at 2.81 eV. Of that relaxation, 0.36 eV is the correction for the cell's size, mostly for the ions' polarisation beyond it. The motion and its forces are only those within the cell. By the forces that set off that motion, the phonons' mean energy is 85 meV, and so the Huang–Rhys factor is 11. That makes the band 0.66 eV wide at half its height in the cold, and 0.69 eV at 300 K. The two states' parabolas cross 2.1 eV up, which is the classical barrier to capture without light. Any error in HSE06's gap passes into these energies. Stiff modes rule the phonons' mean energy, and far softer ones the atoms' motion, so that Huang–Rhys factor can't be trusted. This isn't the light of a transition within Co's own d or f shells, which wasn't calculated. The electron is taken from its band's edge, though by this method it first traps itself in this crystal, by 0.56 eV, which would lower the zero-phonon line by as much. In our tests in GaN, this method's emission peaks were 0.15 to 0.9 eV too low.", "At a charge of +2 at least one starting structure didn't settle, or rearranged the whole cell, and is left out. Where Co has a partly filled d or f shell, its levels are less sure, since r²SCAN misplaces such a shell.", "F₂ and O₂ are taken as no richer than at 1000 K and 1 bar, and all else is at 0 K. With the Fermi level less than 1.99 eV above the valence-band top, or less than 0.92 eV below the conduction-band bottom, its energy is below zero, so it would form until it had pushed the Fermi level back.", "The level (+3/+2) lies inside r²SCAN's own valence band, and would leave the gap if it moved with that edge to HSE06's. The level (+2/+1) lies inside r²SCAN's own valence band, and would leave the gap if it moved with that edge to HSE06's. The level (−1/−2) lies inside r²SCAN's own conduction band, and would leave the gap if it moved with that edge to HSE06's. By this method, the last hole at a charge of +3 and +2 is bound hardly more deeply, if at all, than one that traps itself in the perfect crystal, which gains 0.71 eV with its self-interaction avoided. So it may belong or pass to the host, and those charges may not be stable. By this method, the last electron at a charge of −2 is bound hardly more deeply, if at all, than one that traps itself in the perfect crystal, which gains 0.56 eV with its self-interaction avoided. So it may belong or pass to the host, and that charge may not be stable. The charge +2 is stable by only 0.08 eV, which is within this method's error, so it may not be stable at all. Its structure at a charge of −2 isn't described here, and may differ by bonds that are broken or made. No charge more positive than +3 was calculated, though it may reach one, so a level may be missing, and the formation energy too high. Only the nearest neighbours are listed, so longer bonds may be left out. In such a compound of Ta, HSE06's gap may be too wide as well as too narrow, and the levels' depths err with it. The edges' error also passes into the formation energies of charged states, and of those with a shallow or localised carrier."]}, "run_times": {"this_property": ["Our DFT code, r²SCAN single point (12 atoms, 54 k-points): 10 s on 4 vCPUs (AMD EPYC).", "Our DFT code, HSE06 single point with band energies (12 atoms, 45 k-points, bands at 8 k-points): 94 s on 16 vCPUs (AMD EPYC).", "Our DFT code, r²SCAN single point with band energies (12 atoms, 128 k-points, bands at 4 k-points): 14 s on 4 vCPUs (AMD EPYC).", "Our DFT code, r²SCAN DFPT Γ-point phonons, permittivity and Born charges with their ground state (12 atoms, 54 k-points, further k-points of its own for the field's response): 24 s on 16 vCPUs (AMD EPYC).", "pydefect, finite-size charge corrections, 45 runs: 2 to 5 s each on 4 vCPUs, summing to 2.0 min.", "Its runs, timed or not, include those on the perfect crystal, and any on an element, but not those behind its hull of competing phases."]}}